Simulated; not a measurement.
{"formula": "Rh2Ir3S8", "space_group": "C2/m", "property": "electric field gradients and quadrupole couplings", "method": {"name": "r²SCAN", "program": "dft", "known_error": "These runs use's own PAW data, which differ from the ground state's."}, "notes": ["The gradients are for atoms at rest. Vzz is the tensor's principal value of largest size. A coupling is the size of eQVzz/h, for the isotope's tabulated quadrupole moment Q (Stone, IAEA, INDC(NDS)-0833, 2021). A site's number counts its element's sites in the structure's order.", "Spin–orbit coupling is left out, which can move the gradients at and beside Ir. In our tests it moved some heavy elements' by next to nothing, and Bi's in Bi₂Se₃ by over half."], "caution": "Some of these results are doubtful; see the notes after them.", "values": {"sites": {"Rh": {"Vzz_1e21_V_per_m2": 5.76, "asymmetry": 0.29}, "Ir1": {"Vzz_1e21_V_per_m2": -15.0, "asymmetry": 0.19, "Vzz_axis": "at 25° to its shortest bond (to S)", "isotope": "191Ir", "quadrupole_coupling_size_MHz": 295, "highest_NQR_line_MHz": 148}, "Ir2": {"Vzz_1e21_V_per_m2": -15.8, "asymmetry": 0.78, "Vzz_axis": "along b", "isotope": "191Ir", "quadrupole_coupling_size_MHz": 311, "highest_NQR_line_MHz": 170}, "S1": {"Vzz_1e21_V_per_m2": -3.41, "asymmetry": 0.68, "isotope": "33S", "quadrupole_coupling_size_MHz": 5.72, "highest_NQR_line_MHz": 3.07}, "S2": {"Vzz_1e21_V_per_m2": 7.94, "asymmetry": 0.96, "isotope": "33S", "quadrupole_coupling_size_MHz": 13.3, "highest_NQR_line_MHz": 7.62}, "S3": {"Vzz_1e21_V_per_m2": 3.88, "asymmetry": 0.97, "isotope": "33S", "quadrupole_coupling_size_MHz": 6.5, "highest_NQR_line_MHz": 3.73}}}, "structure": {"cell": {"a": 10.433, "b": 6.999, "c": 6.076, "beta": 94.63}, "sites": [["Rh", "4i", 0.2815, 0, 0.951], ["Ir", "2a", 0, 0, 0], ["Ir", "4h", 0, 0.2531, 0.5], ["S", "4i", 0.1175, 0, 0.348], ["S", "4i", 0.3747, 0, 0.6242], ["S", "8j", 0.1254, 0.237, 0.8446]], "relaxed_in": "r²SCAN", "starting_structure": "a calculated one from the Alexandria database"}, "ground_state": {"method": "r²SCAN", "program": "dft", "energy_above_hull_meV_per_atom": 93, "magnetic_order": "none"}, "notes_on_the_results": {"notes": ["By Löwdin's projections in the DFT code, Ir1's d orbitals hold 7.85 electrons, and dxy + dx²−y² − (dxz + dyz)/2 − dz² is −0.09, with z along the axis of Vzz; Ir2's d orbitals hold 7.78 electrons, and dxy + dx²−y² − (dxz + dyz)/2 − dz² is −0.08, with z along the axis of Vzz. These counts move charge from anions to cations, so they compare only between sites with like neighbours, and to about 0.03 electron. A positive imbalance makes Vzz more positive, but uneven p orbitals, which aren't counted, often outweigh it.", "The gradient at Ir1 and Ir2 is less sure than the known error says.", "At Rh, S1, S2 and S3, a coarser mesh of k-points may change the gradient by up to a quarter, or by 0.04 × 10²¹ V/m² where it is small.", "Where the asymmetry is near 1, Vzz's sign and axis say little."]}, "run_times": {"this_property": ["r²SCAN single point with electric field gradients (13 atoms, 864 k-points): 2.8 min on 4 vCPUs (Intel Xeon).", "r²SCAN single point with electric field gradients on a coarser k-mesh as a check (13 atoms, 392 k-points): 70 s on 4 vCPUs (Intel Xeon).", "r²SCAN single point (13 atoms, 392 k-points): 17 s on 16 vCPUs (AMD EPYC).", "Together these used 20 vCPU-minutes."]}}